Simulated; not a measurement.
{"formula": "IrIBr6", "space_group": "C2/m", "property": "Mössbauer parameters", "of": {"nucleus": "193Ir"}, "method": {"name": "r²SCAN+rVV10", "program": "dft", "known_error": "These runs use's own PAW data, which differ from the ground state's."}, "notes": ["Spin–orbit coupling is left out, which can move the gradients at and beside Ir and I. In our tests it moved some heavy elements' by next to nothing, and Bi's in Bi₂Se₃ by over half.", "Where the asymmetry is near 1, the signs and Vzz's axis say little."], "caution": "The crystal's structure or ground state is in some doubt; see the notes after the results.", "values": {"sites": {"Ir": {"isomer_shift_mm_per_s": -1.16, "quadrupole_splitting_mm_per_s": 1.84, "Vzz_1e21_V_per_m2": 10.4, "asymmetry": 0.97}}}, "structure": {"cell": {"a": 6.146, "b": 11.037, "c": 8.071, "beta": 88.87}, "sites": [["Ir", "2a", 0, 0, 0], ["I", "2c", 0, 0, 0.5], ["Br", "4i", 0.2679, 0, 0.766], ["Br", "8j", 0.2108, 0.156, 0.1415]], "relaxed_in": "r²SCAN+rVV10", "starting_structure": "a calculated one from the Alexandria database"}, "ground_state": {"method": "r²SCAN+rVV10", "program": "dft", "energy_above_hull_meV_per_atom": 105, "magnetic_order": "none"}, "notes_on_the_results": {"notes": ["The parameters are for atoms at rest. Velocities are for the γ ray of 73 keV. The splitting has the sign of eQVzz, for the ground level's tabulated quadrupole moment Q of +751 mb (Stone, IAEA, INDC(NDS)-0833, 2021).", "At Ir the asymmetry is so near 1 that the quadrupole splitting and Vzz have no sign.", "By Löwdin's projections in the DFT code, Ir's d orbitals hold 7.63 electrons, and dxy + dx²−y² − (dxz + dyz)/2 − dz² is −0.11, with z along the axis of Vzz. These counts move charge from anions to cations, so they compare only between sites with like neighbours, and to about 0.03 electron. A positive imbalance makes Vzz more positive, but uneven p orbitals, which aren't counted, often outweigh it.", "The isomer shift is against Ir metal, from the density at the nucleus by a straight line that is fitted to the measured shifts of 7 sites. So few sites make the known error itself unsure, and five of them are complex ions, which we calculated in salts of our own choice.", "The remaining notes are on the crystal's structure and ground state.", "In our runs, under 1% of the halogen-rich crystals that began from a measured structure were metals without moments. So the real crystal may distort, split its valences or take moments, and have a gap, though HSE06 seldom opened one in such a metal's own structure."]}, "run_times": {"this_property": ["r²SCAN+rVV10 single point with electric field gradients (8 atoms, 1,600 k-points): 32 s on 16 vCPUs (Intel Xeon).", "r²SCAN+rVV10 single point with electric field gradients on a coarser k-mesh as a check (8 atoms, 756 k-points): 1.8 min on 4 vCPUs (Intel Xeon).", "r²SCAN+rVV10 single point (8 atoms, 384 k-points): 14 s on 16 vCPUs (Intel Xeon).", "Together these used 19 vCPU-minutes."]}}